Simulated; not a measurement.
{"formula": "SrHf4(AsO4)6", "space_group": "R-3", "property": "lattice thermal conductivity", "of": {"temperature_K": 600}, "method": {"name": "the phonons' Boltzmann equation with three-phonon, four-phonon and isotope scattering, and wave-like tunnelling between branches, on forces from r²SCAN", "program": "The DFT code, phono3py 4.13 and FourPhonon 1.3, with our own scripts for the force constants", "known_error": "In our tests near 300 K, some in PBEsol, crystals that were too anharmonic for this method or had imaginary modes came out at 0.3 to 4 times the measured value."}, "notes": ["The crystal is taken as perfectly ordered, and any mixing of its elements on one kind of site, as in a solid solution, would usually lower the conductivity, and greatly if their masses differ widely.", "An element's sites are numbered in the order in which the structure lists them.", "Wavevectors q are in the reciprocal axes of the conventional cell.", "The values leave out spin–orbit coupling.", "The remaining notes are on the crystal's structure and ground state.", "The gap in r²SCAN is typically 20 to 30% too narrow, by our tests."], "caution": "Some of these results are doubtful; see the notes after them.", "structure": {"cell": {"a": 8.931, "c": 23.975}, "sites": [["Sr", "3a", 0, 0, 0], ["Hf", "6c", 0, 0, 0.1466], ["Hf", "6c", 0, 0, 0.3553], ["As", "18f", 0.0058, 0.2863, 0.748], ["O", "18f", 0.0044, 0.8119, 0.1914], ["O", "18f", 0.0148, 0.182, 0.0866], ["O", "18f", 0.0746, 0.2184, 0.4012], ["O", "18f", 0.0819, 0.2162, 0.6963]], "relaxed_in": "r²SCAN", "starting_structure": "a guess, made by putting other elements into another crystal's structure, and relaxing or resizing it with learned potentials"}, "values": {"conductivity_W_per_m_K": null}, "ground_state": {"method": "r²SCAN", "program": "dft", "energy_above_hull_meV_per_atom": 0, "magnetic_order": "none"}, "notes_on_the_results": {"notes": ["The conductivity isn't settled, since at 600 K the calculated widths of its phonons are on average 14.2% of their frequencies, and we trust this perturbation theory only up to 8%. Without four-phonon scattering, whose calculated rates are unsure once they are so high, the mean width would be 7.2%. The fitted force constants give no imaginary phonon.", "The solution itself came to 0.76 W/(m K), as a mean over directions. That and the figures below may be far off, and count as no values. In our tests, crystals that were too anharmonic mostly came out at 0.4 to 0.9 times their measured conductivities, but CuI at 4 times. The force constants were fitted to the forces in 48 randomly displaced supercells, with Born charges found by perturbation theory with r²SCAN.", "By direction, the solution came to 0.76 W/(m K) in the plane of a and b, and 0.78 along c.", "The heat capacity is 2.37 MJ/(m³ K). In displacements as large as classical thermal motion's, the cubic forces are 20% of the harmonic ones. The strongest bonds set that figure, which says little of a loosely held atom. Over all the modes, most of which carry little heat, the phonons' widths are on average 14.2% of their frequencies, and would be 7.2% without four-phonon scattering. Four-phonon collisions make 42% of the scattering of those that carry the heat.", "Half of the heat is carried by phonons below 69 cm⁻¹, and nine tenths below 321, in a spectrum that reaches 1031 and whose widest gap runs from 510 to 804. Half is carried by free paths of over 0.61 nm, in modes that hold 2.7% of the heat capacity. Half is carried by phonons that are faster than 1.4 km/s, and half by those that live longer than 0.46 ps. These medians follow whichever modes still carry the heat, so more scattering can raise them.", "By frequency, in steps of 50 cm⁻¹ from zero, the shares of the heat are 43, 20, 11, 7, 5, 2, 3, 2, 1 and 2%, with 4% above 500. By branch, counted from the lowest at each wavevector, the first 6 carry 9, 10, 16, 7, 5 and 1%, and the other 99 together 51%.", "These are the 8 modes with the largest shares of the heat on this mesh of 225 wavevectors, each with its number of equivalent wavevectors, its frequency, speed and lifetime, and their joint share: branch 3 at q = (1/5, 0, 0), ×6, 34 cm⁻¹, 3.6 km/s, 1.2 ps, 5.0%; branch 3 at q = (0, 0, 1/3), ×2, 23 cm⁻¹, 4.9 km/s, 4.0 ps, 4.6%; branch 2 at q = (0, 0, 1/3), ×2, 14 cm⁻¹, 3.0 km/s, 6.3 ps, 3.1%; branch 1 at q = (0, 0, 1/3), ×2, 14 cm⁻¹, 3.0 km/s, 6.3 ps, 3.1%; branch 1 at q = (0, 1/5, 1/3), ×6, 22 cm⁻¹, 2.2 km/s, 2.2 ps, 2.6%; branch 2 at q = (1/5, 0, 1/3), ×6, 28 cm⁻¹, 1.9 km/s, 1.9 ps, 1.8%; branch 4 at q = (1/5, 0, 1/3), ×6, 42 cm⁻¹, 3.2 km/s, 0.64 ps, 1.6%; branch 5 at q = (0, 1/5, 1/3), ×6, 48 cm⁻¹, 3.4 km/s, 0.52 ps, 1.5%. The modes nearest Γ also stand for the longer waves that the mesh misses, so their shares, and those of the lowest frequencies, depend on the mesh. The four-phonon rates are sampled at random, so the lifetime and share of a mode that is scattered mostly that way can be far off.", "It would be 25% higher without four-phonon scattering, the same with one isotope of each element, and the same by relaxation times. Tunnelling between modes gives 82% of it, or 0.63 W/(m K), which is left out of the shares of the heat above. In grains of 100 nm, whose walls scatter every phonon, it is 0.76 W/(m K), or 100% as much. That includes 0.63 W/(m K) of tunnelling, which was calculated again with the walls' scattering added to the modes' widths. Of the heat in those grains, tunnelling aside, half is carried below 71 cm⁻¹ and nine tenths below 325, and the lowest three branches carry 34%. With tunnelling, the conductivity within such a grain is 0.76 W/(m K) along a, 0.76 along b and 0.77 along c. Tunnelling isn't calculated again for the mean values without four-phonon scattering and with one isotope of each element, but is held at 0.63 W/(m K).", "By the fitted force constants, the lowest optical mode at Γ is 44 cm⁻¹, moving the atoms mostly perpendicular to c, with 61% of its kinetic energy on Sr and 26% on O (17% on O4); and the lowest mode of the waves that double the cell, at q = (0, 1/2, 1), is 25 cm⁻¹, moving the atoms mostly perpendicular to c, with 45% of its kinetic energy on Sr, 35% on O (17% on O4) and 14% on Hf. Under 40 cm⁻¹ the fit can be off by tens of cm⁻¹, and can hide a weak instability. A mode can be low because its atoms are heavy, so these shares needn't show which atom is held most loosely.", "At 600 K its phonons are strongly damped. Heat then also shifts their frequencies, which is left out, and can change the value by a third or more.", "A separate calculation of its harmonic spectrum, by frozen waves, found no imaginary mode at its own wavevectors."]}, "run_times": {"this_property": ["Drawing of randomly displaced supercells: 3 s on 4 vCPUs (AMD EPYC).", "r²SCAN single point, 52 runs: from 11 s (105 atoms, 2 k-points) to 2.6 min (175 atoms, 4 k-points) on 16 vCPUs, summing to 36 min.", "r²SCAN DFPT permittivity and Born charges with their ground state (35 atoms, 16 k-points, further k-points of its own for the field's response): 59 s on 16 vCPUs (Intel Xeon).", "phono3py and FourPhonon, phonon Boltzmann transport with three-phonon scattering and randomly sampled four-phonon processes, after a fit of force constants to given forces (35 atoms, 225 three-phonon q-points): 10 min on 16 vCPUs (AMD EPYC).", "Together these used 13 vCPU-hours."]}}